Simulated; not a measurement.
{"formula": "CsVSe3", "space_group": "C222_1", "property": "orbital make-up of the electronic states", "method": {"name": "r²SCAN+rVV10, with Löwdin's projections of the states", "program": "our DFT code", "known_error": "In our tests on 61 crystals, our DFT code and VASP agreed within 0.05 eV on a centre and 1 point on a share nine times in ten, but another choice of orbitals often changes a share by 10 to 60% of itself, and typically moves a centre by 0.1 eV, or by 0.3 for an early metal's d and 0.7 for a metal's p."}, "notes": ["Our DFT code projects the states on free atoms' orbitals, made orthogonal by Löwdin's method, and our own script averages over energy, so counts and shares are approximate.", "A shell's centre is the mean energy of the middle 80% of its filled states, over all its element's atoms, and its marks are the means around their 10% and 90% points. Its count includes its share of the bonds, so a formally empty shell has one too.", "Energies are from the Fermi level, and states are counted down to −17 eV. A shell may have gaps between its marks, so its centre is a mean and needn't be a level. Weight in a distant band can pull a mark far out, and the centre too.", "Densities of states are of both spins, and are converged to about 5%, except beside narrow peaks and in dips. Those at the Fermi level are averaged over about 0.1 eV, so beside a steep edge they take in its tail.", "The empty d shell of Cs isn't projected on, though those of Ca, Sr and Ba are. So the other atoms' figures take in part of that weight, and can read up to about a fifth higher than they would beside one of those three.", "The rest of the states lies in shells that aren't named, such as most elements' outer s, or in no orbital, as between the atoms. Most metals' empty p shells aren't projected on, so their neighbours' counts and shares take in part of that weight.", "These states are calculated without spin–orbit coupling, which would split Cs 5p and Se 4p."], "values": {"filled_shells": {"Cs 5p": {"electrons_per_atom": 6.0, "centre_eV": -8.23, "lower_mark_eV": -8.3, "upper_mark_eV": -7.8}, "V 3d": {"electrons_per_atom": 3.8, "centre_eV": -2.58, "lower_mark_eV": -5.6, "upper_mark_eV": -0.8}, "Se 4p": {"electrons_per_atom": 4.5, "centre_eV": -2.6, "lower_mark_eV": -4.3, "upper_mark_eV": -0.8}}, "states_at_the_fermi_level_per_eV_per_atom": 0.24, "mean_states_per_eV_per_atom_in_ranges_from_the_fermi_level": {"−1.5 to 0 eV": 0.61, "−0.3 to 0 eV": 0.25, "0 to 0.3 eV": 0.19, "0 to 1.5 eV": 0.69}, "shares_at_the_fermi_level_percent": {"Se 4p": 77, "V 3d": 21, "the rest": 2}, "states_at_the_fermi_level_per_eV_per_atom_of_its_element": {"V 3d": 0.25, "Se 4p": 0.31}}, "structure": {"cell": {"a": 7.445, "b": 13.041, "c": 5.745}, "sites": [["Cs", "4b", 0, 0.1755, 0.25], ["V", "4a", 0.5541, 0, 0], ["Se", "4b", 0, 0.6498, 0.25], ["Se", "8c", 0.2371, 0.426, 0.2732]], "relaxed_in": "r²SCAN+rVV10", "starting_structure": "a calculated one from the Open Quantum Materials Database"}, "ground_state": {"method": "r²SCAN+rVV10", "program": "our DFT code", "energy_above_hull_meV_per_atom": 13, "magnetic_order": "none"}, "notes_on_the_results": {"notes": ["Within 1.5 eV of the Fermi level the density of states, per eV and atom and averaged over about 0.1 eV, is highest (1.94) at +0.95 eV. It stays above half of that from +0.78 to +1.18 eV. Within 1.5 eV of the Fermi level it is lowest (0.14) at +0.40 eV."]}, "run_times": {"this_property": ["Our DFT code, r²SCAN+rVV10 single point with density of states (10 atoms, 6×6×6 k-mesh, 1,200-point k-mesh for the density of states): 1.9 min on 16 vCPUs (Intel Xeon)."]}}